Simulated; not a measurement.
{"formula": "Cr2Pt9Ge", "space_group": "P4/mmm", "property": "plasma frequency and Fermi velocity", "method": {"name": "r²SCAN", "program": "The DFT code and BoltzTraP2 26.3.1", "known_error": "In our tests on 28 metals, its plasma frequencies missed the measured ones by 13% in the median and were mostly too high, most of all in the magnets Fe and FeSn, at 1.7 and 2.6 times the measured."}, "notes": ["BoltzTraP2 interpolated the bands from 1836 irreducible k-points. The sums over the Fermi surface are at 300 K, without spin–orbit coupling. The plasma frequency is Drude's, unscreened. All electrons are taken to have one mean free path λ, which isn't calculated. Correlations that make electrons heavier are left out.", "These are the figures of the magnetic order that is given, and can change much with that order.", "The remaining notes are on the crystal's structure and ground state.", "r²SCAN puts the magnetic metals Cr, Fe and Co too low in energy beside many of their compounds, so one that has been made can seem unstable, most of all where that element is among its competing phases.", "r²SCAN can give a metal moments that are too large, or that the real one lacks, and can choose the wrong order."], "caution": "The crystal's structure or ground state is in some doubt; see the notes after the results.", "structure": {"cell": {"a": 3.908, "c": 11.739}, "sites": [["Cr", "2g", 0, 0, 0.3374], ["Pt", "1c", 0.5, 0.5, 0], ["Pt", "2e", 0, 0.5, 0.5], ["Pt", "2h", 0.5, 0.5, 0.3333], ["Pt", "4i", 0, 0.5, 0.1685], ["Ge", "1a", 0, 0, 0]], "relaxed_in": "r²SCAN", "starting_structure": "a calculated one from the Alexandria database"}, "values": {"plasma_frequency_eV": 3.92, "rms_fermi_velocity_1e5_m_per_s": 2.87, "resistivity_times_mean_free_path_1e-16_ohm_m2": 10.6, "lowest_plasma_frequency_eV": 3.28, "highest_plasma_frequency_eV": 4.2, "resistivity_times_mean_free_path_along_best_axis_1e-16_ohm_m2": 9.17, "resistivity_times_mean_free_path_along_worst_axis_1e-16_ohm_m2": 15.2, "spin_polarisation_of_current_percent": 6}, "ground_state": {"method": "r²SCAN", "program": "dft", "energy_above_hull_meV_per_atom": 40, "magnetic_order": "ferromagnetic", "kind_of_order_is_decided_in_this_method": false}, "notes_on_the_results": {"notes": ["The plasma frequency is 4.20 eV in the ab plane and 3.28 along c, with a root mean square of 3.92.", "The resistivity times λ is 9.17 × 10⁻¹⁶ Ω m² in the ab plane and 15.2 along c, with a harmonic mean of 10.6.", "The mean plasma frequency is 2.85 eV for the majority spin and 2.68 eV for the minority spin, which add in squares. In these sums the two spins have 0.74 and 0.33 states per eV and atom, with root-mean-square velocities of 2.51 and 3.55 × 10⁵ m/s. With one relaxation time, the current's spin polarisation is 6%, in favour of the majority spin.", "The remaining notes are on the crystal's structure and ground state.", "The magnetic order is undecided, since the lowest states are too close to rank with confidence."]}, "run_times": {"this_property": ["r²SCAN single point with band energies, 14 runs (12 atoms, 648 k-points, spin-polarised): from 36 s (bands at 126 k-points) to 73 s (bands at 320 k-points) on 16 vCPUs (AMD EPYC), summing to 11 min.", "BoltzTraP2, band interpolation and Boltzmann transport, 5 runs (12 atoms, 23 bands): from 6 s (56 irreducible k-points) to 35 s (1,836 irreducible k-points) on 4 vCPUs (AMD EPYC), summing to 70 s.", "Together these used 2.9 vCPU-hours."]}}